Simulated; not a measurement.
{"formula": "Fe2AsSe3", "space_group": "Pm", "property": "band gap", "method": {"name": "HSE06, without phonons or spin–orbit coupling", "program": "dft", "known_error": "In our tests on 44 magnetic insulators of 3d metals, HSE06 missed the measured gap, mostly an edge of absorption, by 0.7 eV on average, and was usually too wide."}, "notes": ["Whether the gap is direct is judged in the zone of the magnetic cell, which is twice as large as the crystal's primitive cell and folds its bands.", "HSE06 can open a false gap in a magnetic chalcogenide, pnictide or intermetallic compound of V, Cr, Fe, Co or Ni that is really a metal, or make a real gap far too wide: in one of our tests three times the measured one.", "The remaining notes are on the crystal's structure and ground state.", "Without a U, r²SCAN can turn an insulating sulfide or selenide with moments into a metal, as r²SCAN did GaV₄S₈ in our tests, though most such metals had no gap in HSE06 either.", "r²SCAN can give a metal moments that are too large, or that the real one lacks, and can choose the wrong order."], "structure": {"cell": {"a": 4.858, "b": 3.498, "c": 5.814, "beta": 90.81}, "sites": [["Fe", "1a", 0, 0, 0], ["Fe", "1b", 0.5007, 0.5, 0.4993], ["As", "1a", 0.7958, 0, 0.3611], ["Se", "1a", 0.1937, 0, 0.6286], ["Se", "1b", 0.2874, 0.5, 0.1302], ["Se", "1b", 0.7105, 0.5, 0.8691]], "relaxed_in": "r²SCAN", "starting_structure": "a calculated one from the Open Quantum Materials Database"}, "values": {"band_gap_eV": 0.29, "gap_type": "indirect", "least_direct_gap_eV": 0.49}, "ground_state": {"method": "r²SCAN", "program": "dft", "energy_above_hull_meV_per_atom": 85, "band_gap_eV": 0.0, "magnetic_order": "antiferromagnetic"}, "run_times": {"this_property": ["HSE06 single point with band energies, 6 runs (12 atoms, 80 k-points, spin-polarised): from 76 s (bands at 6 k-points) to 1.7 min (bands at 11 k-points) on 16 vCPUs (AMD EPYC), summing to 9.1 min.", "PBEsol+U single point, 6 runs (12 atoms, 18 k-points, spin-polarised): 8 to 18 s each on 4 vCPUs (AMD EPYC), summing to 74 s.", "PBEsol+U search for the lowest filling of the orbitals (12 atoms, 18 k-points, spin-polarised, light settings): 5.1 min on 4 vCPUs (AMD EPYC).", "Together these used 2.8 vCPU-hours."]}}